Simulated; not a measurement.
{"formula": "Sr2ZnGe2Si", "space_group": "P6_3/mmc", "property": "optical response and colour of a metal", "method": {"name": "r²SCAN", "program": "dft", "known_error": "In our tests on 21 metals, its reflectance near 633 nm missed the measured one by 4 percentage points in the median, but by 19 to 28 in copper, TiN and AuAl₂, and in an earlier test by 38 in VN."}, "notes": ["The spectrum is that of independent particles, without local fields or spin–orbit coupling. The free electrons' damping isn't calculated, but taken as 0.1 eV. The transitions between bands are smeared by 0.1 eV, and their lifetimes, which would smooth peaks and dips, are left out.", "A reflectance is a flat surface's at normal incidence, and the colour is that of its mirror reflection in daylight. They and ε are means over polarisations. The film is free-standing and has that mean ε, and the sunlight is AM1.5G. The sphere is far smaller than the wavelength, and a value for a range is a mean over photon energy. The dip is the lowest clear local minimum from 390 to 750 nm, and its place is only rough."], "caution": "Some of these results are doubtful; see the notes after them.", "structure": {"cell": {"a": 4.223, "c": 19.03}, "sites": [["Sr", "4e", 0, 0, 0.132], ["Zn", "2c", "1/3", "2/3", 0.25], ["Ge", "4f", "1/3", "2/3", 0.0251], ["Si", "2d", "1/3", "2/3", 0.75]], "relaxed_in": "r²SCAN", "starting_structure": "a calculated one, made by putting other elements into a structure from the Materials Project or the Crystallography Open Database and relaxing it with the learned potential PET-OMat"}, "values": {"unscreened_plasma_energy_of_free_electrons_eV": null, "polarisation_of_plasmon_and_onset": "none, as they are those of the mean ε", "lowest_plasmon_eV": null, "interband_onset_eV": null, "reflectance_percent": {"450 nm": 46, "550 nm": 49, "633 nm": 51, "650 nm": 50}, "permittivity_at_633_nm": {"ε1": 14, "ε2": 23}, "dip_in_reflectance": {"wavelength_nm": 480, "reflectance_percent": 45}, "interband_ε2": {"0.5 eV": 9.2, "0.75 eV": 6.3, "1 eV": 4.6, "1.25 eV": 6.2, "1.5 eV": 17, "2 eV": 23, "3 eV": 18, "5 eV": 6.0}, "colour_CIELAB": {"L*": 76, "a*": 1, "b*": 4, "C*": 4}, "sunlight_absorbed_by_an_opaque_piece_percent": 54, "daylight_through_a_10_nm_film_percent": 23, "width_of_hyperbolic_range_eV": 0.0, "absorption_of_a_small_sphere_in_water_um2_per_um3": {"400 to 700 nm": 11, "700 to 1350 nm": 2.0}, "mean_interband_ε2_from_800_to_2500_nm": 7.8}, "ground_state": {"method": "r²SCAN", "program": "dft", "energy_above_hull_meV_per_atom": 21, "magnetic_order": "none"}, "notes_on_the_results": {"notes": ["In this method it is a semimetal, whose few free carriers depend on how the Fermi level is smeared. Their plasma energy comes out about 1.2 eV (1.3 across c and 0.8 along c), which is too rough to count as a value, and the plasmon gets none either.", "Up to 8 eV, the mean ε₂ of the transitions between bands has local peaks of 23 at 2.0 eV and 23 at 3.2 eV. It is already over 1 at 0.3 eV, the lowest energy that is looked at, so no onset is given.", "The absorption of a small sphere of it in water has no strong, clear peak between 0.5 and 5 eV, but rises to 67 μm² per μm³ by 5 eV. The sphere's plasmon needs ε₁ near −3.5 and a small ε₂.", "From 3.19 eV to 5.85 eV, ε₁ is negative for one polarisation and positive for another, and that is the widest of several such stretches. But to count as hyperbolic it has to be larger in size than ε₂ in both, and no such range is 0.05 eV wide. Within that stretch it comes nearest at 4.96 eV, where ε is −6.0 + 6.0i across c and 3.8 + 6.3i along c.", "The remaining notes are on the crystal's structure and ground state.", "The ground state's bands, in r²SCAN, touch or overlap only slightly, and that functional can close a real gap."]}, "run_times": {"this_property": ["r²SCAN single point with independent-particle optics (12 atoms, 300 k-points, 167 bands, k·p interpolation between the k-points): 97 s on 4 vCPUs (AMD EPYC)."]}}